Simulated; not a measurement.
{"material": "amorphous Si₀.₇Ge₀.₃O₂ on Si", "family": "amorphous insulators on silicon, germanium and other cubic channels", "design": {"channel": "Si", "host": "Si", "guest": "Ge", "share": 0.3, "nitrogen": 0}, "what": "one cell of amorphous Si₀.₇Ge₀.₃O₂", "formula": "Ge12O80Si28", "method": "Quenched from the melt with the learned potential PET-MAD, which also gave the vibrations, and relaxed with its cell in r²SCAN (our DFT code). The gap with vibrations is from one snapshot, so its difference from the gap at rest is noisy. A gap is at Γ. It passes over one filled level for every 20 anions, and up to as many empty ones that are spread over fewer than ten atoms. The optical permittivity is from r²SCAN in VASP.", "check_against_measurements": {"summary": "This method failed its check, against internal photoemission from one group on 12 channels and photoemission from seven groups on silicon. Between channels, a change in the insulator's conduction edge over the channel's valence edge was 0.68 eV off (root mean square), where 0.5 was allowed and predicting no change gives 0.70. A change of insulator was 0.69 eV off for electrons, against 0.64, and 0.87 for holes, against 0.92. Without silica, both were about twice as far off as predicting no change. Against internal photoemission, the conduction edges of insulators other than silica lay 0.5 eV too low on silicon, on average, and 0.5 eV too high on germanium. Barriers for holes were 0.7 eV too high on average, and Al₂O₃'s and HfO₂'s on silicon 0.9 to 2.3 eV too high. Nine of the alloy channels weren't compared, SiGe among them. The channel's gap, which the barrier for electrons subtracts, is unchecked, as are the density, the permittivity and the bonds.", "properties": {}}, "caveats": ["By our own rule, a cell is partly crystallised if its cations' strongest Bragg peak is over half a perfect crystal's. Glassy ones have 0.15 to 0.4 of it, and some lie between.", "The hybrid's gaps of these glasses can miss those of real films by about 2 eV either way. Silica's is 9.9 eV against a measured 8.9 (Afanas'ev and Stesmans, 2000)."], "quench_ps": 13.8, "partly_crystallised": false, "density_g_cm3": 2.514, "optical_permittivity_zz": 2.16, "gap_ev": {"r2scan": 5.115, "hse06": 6.338, "dielectric_dependent_pbe0": 9.459, "dielectric_dependent_pbe0_with_vibrations": 8.903}, "cations": {"Ge": {"anions_around": 4.0, "median_bond_angstrom": 1.746}, "Si": {"anions_around": 4.0, "median_bond_angstrom": 1.624}}, "largest_force_left_ev_angstrom": 0.028, "structure_from_learned_potential": {"lattice_angstrom": [[12.463, 0.0, 0.0], [0.0, 12.463, 0.0], [0.0, 0.0, 12.463]], "sites_fractional": [["O", 0.9538, 0.5649, 0.3968], ["O", 0.4132, 0.0845, 0.021], ["O", 0.0819, 0.9122, 0.5045], ["O", 0.5809, 0.7896, 0.5072], ["O", 0.3639, 0.6132, 0.8354], ["Si", 0.894, 0.1975, 0.6966], ["Ge", 0.9868, 0.8503, 0.5878], ["O", 0.9214, 0.4066, 0.0224], ["O", 0.6913, 0.0261, 0.3005], ["O", 0.1056, 0.8128, 0.9172], ["O", 0.1392, 0.676, 0.7499], ["O", 0.8627, 0.91, 0.5594], ["Si", 0.6356, 0.7254, 0.4073], ["O", 0.1633, 0.4342, 0.0787], ["Ge", 0.8468, 0.1389, 0.9325], ["O", 0.9653, 0.7563, 0.104], ["Ge", 0.8272, 0.549, 0.4567], ["O", 0.4995, 0.4835, 0.9768], ["O", 0.1749, 0.4573, 0.2819], ["Si", 0.4542, 0.5538, 0.076], ["Ge", 0.3102, 0.4891, 0.8001], ["O", 0.9026, 0.1977, 0.0467], ["Si", 0.4371, 0.104, 0.7216], ["Si", 0.9842, 0.2976, 0.0551], ["Si", 0.4362, 0.1155, 0.4734], ["O", 0.7407, 0.5817, 0.8207], ["O", 0.8346, 0.5921, 0.0859], ["O", 0.0821, 0.2823, 0.9706], ["Si", 0.6657, 0.6816, 0.795], ["O", 0.7581, 0.3877, 0.1926], ["O", 0.4191, 0.7877, 0.6558], ["O", 0.4003, 0.8146, 0.8677], ["O", 0.8236, 0.0092, 0.9825], ["Si", 0.1515, 0.8178, 0.257], ["O", 0.6086, 0.6768, 0.6775], ["Si", 0.4394, 0.696, 0.9017], ["O", 0.5911, 0.4221, 0.3222], ["O", 0.5539, 0.6312, 0.3719], ["O", 0.0081, 0.5413, 0.1866], ["O", 0.4267, 0.6719, 0.0288], ["Si", 0.3813, 0.2004, 0.2696], ["Si", 0.6763, 0.1224, 0.3871], ["Si", 0.69, 0.133, 0.7684], ["Si", 0.7037, 0.9755, 0.0232], ["O", 0.2559, 0.4998, 0.6734], ["Si", 0.285, 0.0011, 0.3373], ["O", 0.2059, 0.4375, 0.8773], ["O", 0.5197, 0.9562, 0.2003], ["O", 0.8297, 0.5172, 0.5938], ["O", 0.0592, 0.6273, 0.0052], ["Si", 0.6421, 0.9213, 0.2385], ["O", 0.1495, 0.5935, 0.5195], ["Si", 0.1251, 0.7991, 0.7866], ["Si", 0.0798, 0.7562, 0.0321], ["Si", 0.363, 0.8605, 0.7512], ["O", 0.5922, 0.8844, 0.7038], ["O", 0.056, 0.9019, 0.288], ["O", 0.6979, 0.2409, 0.3364], ["O", 0.2627, 0.8795, 0.2938], ["O", 0.928, 0.1673, 0.8204], ["Si", 0.5125, 0.3914, 0.8857], ["Ge", 0.8034, 0.4551, 0.0806], ["O", 0.7593, 0.1058, 0.4849], ["Si", 0.7088, 0.3683, 0.3122], ["O", 0.0233, 0.8519, 0.7226], ["O", 0.9771, 0.7216, 0.5353], ["O", 0.538, 0.5605, 0.175], ["O", 0.6371, 0.0814, 0.0623], ["O", 0.5635, 0.1286, 0.7461], ["O", 0.497, 0.186, 0.2094], ["Si", 0.0889, 0.4395, 0.1847], ["O", 0.7628, 0.2022, 0.6862], ["O", 0.7189, 0.1801, 0.8873], ["O", 0.7485, 0.6646, 0.436], ["Si", 0.7292, 0.4562, 0.8496], ["Ge", 0.907, 0.4364, 0.6787], ["O", 0.7837, 0.4292, 0.3988], ["O", 0.3213, 0.086, 0.2441], ["Ge", 0.511, 0.0758, 0.1226], ["O", 0.5672, 0.6869, 0.8789], ["O", 0.3458, 0.5007, 0.121], ["O", 0.0263, 0.5008, 0.7043], ["O", 0.0246, 0.3241, 0.1787], ["O", 0.4128, 0.3961, 0.8022], ["Si", 0.0646, 0.9798, 0.393], ["Ge", 0.3924, 0.199, 0.9418], ["O", 0.7416, 0.0113, 0.7616], ["Si", 0.5212, 0.529, 0.3013], ["Ge", 0.0545, 0.6542, 0.4371], ["Ge", 0.1367, 0.5708, 0.6574], ["Si", 0.6807, 0.9024, 0.798], ["O", 0.3749, 0.0064, 0.4326], ["O", 0.3641, 0.1682, 0.8082], ["O", 0.7094, 0.8978, 0.1282], ["O", 0.6396, 0.9231, 0.9208], ["Ge", 0.8769, 0.0434, 0.5153], ["O", 0.1637, 0.7914, 0.1282], ["O", 0.4034, 0.9812, 0.7362], ["Si", 0.5481, 0.7839, 0.632], ["O", 0.6478, 0.8152, 0.3131], ["O", 0.4145, 0.139, 0.5986], ["O", 0.9432, 0.1036, 0.6217], ["O", 0.3979, 0.4982, 0.3322], ["O", 0.1723, 0.0503, 0.3815], ["Ge", 0.3085, 0.4405, 0.242], ["O", 0.5621, 0.1086, 0.4468], ["O", 0.8345, 0.4045, 0.7955], ["O", 0.2333, 0.8611, 0.7497], ["O", 0.3911, 0.2132, 0.399], ["Si", 0.9609, 0.6233, 0.0961], ["O", 0.7146, 0.4352, 0.9771], ["O", 0.51, 0.2756, 0.9448], ["Si", 0.189, 0.3576, 0.9772], ["O", 0.2895, 0.2775, 0.9934], ["O", 0.1257, 0.7105, 0.3293], ["O", 0.7429, 0.7877, 0.8021], ["O", 0.9568, 0.0505, 0.4002], ["O", 0.3195, 0.3027, 0.2238], ["O", 0.6161, 0.4075, 0.8084], ["O", 0.9424, 0.306, 0.6433]]}, "structure_after_r2scan": {"lattice_angstrom": [[12.768, -0.255, 0.258], [-0.255, 12.519, 0.232], [0.258, 0.232, 12.154]], "sites_fractional": [["O", 0.9407, 0.5909, 0.3896], ["O", 0.4172, 0.0768, 0.0165], ["O", 0.0856, 0.9255, 0.5008], ["O", 0.5709, 0.784, 0.4959], ["O", 0.3597, 0.6193, 0.8471], ["Si", 0.8924, 0.2154, 0.6759], ["Ge", 0.9968, 0.8596, 0.5956], ["O", 0.9195, 0.397, 0.022], ["O", 0.6878, 0.0204, 0.2909], ["O", 0.1102, 0.8098, 0.9243], ["O", 0.1428, 0.686, 0.7478], ["O", 0.8757, 0.9172, 0.5802], ["Si", 0.6269, 0.7157, 0.4007], ["O", 0.1753, 0.4028, 0.0935], ["Ge", 0.8415, 0.1437, 0.9177], ["O", 0.9882, 0.7364, 0.1283], ["Ge", 0.8183, 0.5552, 0.4545], ["O", 0.473, 0.481, 0.9888], ["O", 0.1737, 0.4116, 0.3004], ["Si", 0.4412, 0.5554, 0.0904], ["Ge", 0.3088, 0.4971, 0.8045], ["O", 0.8918, 0.1903, 0.039], ["Si", 0.4444, 0.1087, 0.717], ["Si", 0.9758, 0.2875, 0.0554], ["Si", 0.4375, 0.1157, 0.4681], ["O", 0.7393, 0.5945, 0.8181], ["O", 0.8591, 0.5787, 0.1057], ["O", 0.0755, 0.276, 0.9706], ["Si", 0.6635, 0.6891, 0.7908], ["O", 0.7576, 0.3766, 0.1989], ["O", 0.4215, 0.7893, 0.6594], ["O", 0.4071, 0.8178, 0.874], ["O", 0.8164, 0.0093, 0.9588], ["Si", 0.1579, 0.8221, 0.2594], ["O", 0.6057, 0.6811, 0.6743], ["Si", 0.4411, 0.6988, 0.9084], ["O", 0.591, 0.4097, 0.3339], ["O", 0.5493, 0.6147, 0.3779], ["O", 0.0265, 0.5143, 0.201], ["O", 0.4315, 0.6757, 0.0402], ["Si", 0.4003, 0.205, 0.2568], ["Si", 0.6745, 0.1071, 0.387], ["Si", 0.6909, 0.1437, 0.7526], ["Si", 0.6983, 0.9747, 0.0061], ["O", 0.2483, 0.5121, 0.6803], ["Si", 0.2822, 0.0116, 0.3334], ["O", 0.2107, 0.4309, 0.8866], ["O", 0.5187, 0.9525, 0.1971], ["O", 0.831, 0.5318, 0.5957], ["O", 0.0805, 0.6185, 0.0195], ["Si", 0.6372, 0.9166, 0.2298], ["O", 0.1267, 0.5802, 0.5239], ["Si", 0.1338, 0.805, 0.7909], ["Si", 0.0952, 0.7477, 0.0435], ["Si", 0.3711, 0.8639, 0.7554], ["O", 0.5962, 0.8891, 0.684], ["O", 0.0619, 0.9015, 0.2829], ["O", 0.6995, 0.2332, 0.3522], ["O", 0.2628, 0.8893, 0.2962], ["O", 0.9232, 0.1775, 0.8011], ["Si", 0.4992, 0.4008, 0.8909], ["Ge", 0.8095, 0.4498, 0.0857], ["O", 0.7515, 0.0737, 0.4834], ["Si", 0.7067, 0.3615, 0.3233], ["O", 0.0398, 0.8641, 0.729], ["O", 0.9846, 0.7302, 0.5498], ["O", 0.5277, 0.5426, 0.1827], ["O", 0.6382, 0.0792, 0.0472], ["O", 0.5672, 0.141, 0.7352], ["O", 0.5122, 0.1857, 0.1936], ["Si", 0.0939, 0.4075, 0.1981], ["O", 0.7646, 0.2171, 0.6655], ["O", 0.7194, 0.1867, 0.8734], ["O", 0.738, 0.664, 0.4319], ["Si", 0.7226, 0.47, 0.8566], ["Ge", 0.9018, 0.4521, 0.6846], ["O", 0.7791, 0.4313, 0.4042], ["O", 0.3339, 0.0932, 0.237], ["Ge", 0.5151, 0.0717, 0.114], ["O", 0.5653, 0.6874, 0.8793], ["O", 0.3277, 0.5251, 0.1495], ["O", 0.014, 0.5164, 0.729], ["O", 0.0139, 0.3031, 0.1823], ["O", 0.4116, 0.4108, 0.7982], ["Si", 0.0648, 0.9854, 0.3822], ["Ge", 0.3882, 0.1925, 0.9406], ["O", 0.7371, 0.0236, 0.7409], ["Si", 0.5165, 0.5094, 0.3136], ["Ge", 0.047, 0.6598, 0.4447], ["Ge", 0.1292, 0.5745, 0.6677], ["Si", 0.6786, 0.9105, 0.7795], ["O", 0.3594, 0.016, 0.4366], ["O", 0.3693, 0.1676, 0.8035], ["O", 0.702, 0.8957, 0.1143], ["O", 0.6328, 0.9263, 0.9052], ["Ge", 0.8772, 0.0426, 0.5101], ["O", 0.1789, 0.7941, 0.1301], ["O", 0.4182, 0.9834, 0.735], ["Si", 0.5462, 0.7847, 0.6259], ["O", 0.6402, 0.8044, 0.2996], ["O", 0.4178, 0.1462, 0.5937], ["O", 0.9412, 0.1324, 0.5917], ["O", 0.3962, 0.4713, 0.3522], ["O", 0.1689, 0.0622, 0.3613], ["Ge", 0.3062, 0.4288, 0.2564], ["O", 0.558, 0.0884, 0.4434], ["O", 0.8197, 0.4123, 0.7987], ["O", 0.245, 0.8665, 0.7568], ["O", 0.411, 0.2171, 0.388], ["Si", 0.9837, 0.6048, 0.1164], ["O", 0.7152, 0.4543, 0.9892], ["O", 0.4964, 0.281, 0.9454], ["Si", 0.1881, 0.3391, 0.981], ["O", 0.2757, 0.2505, 0.9891], ["O", 0.1308, 0.715, 0.3384], ["O", 0.7383, 0.7983, 0.7892], ["O", 0.9544, 0.0434, 0.3878], ["O", 0.3479, 0.3083, 0.2058], ["O", 0.6088, 0.4259, 0.8224], ["O", 0.9418, 0.3315, 0.6345]]}, "run_times": ["r²SCAN and HSE06 on the channel's crystal in our DFT code (8 atoms): 26 s on 16 vCPUs (Intel Xeon).", "melt, quench and vibrations of the glass with PET-MAD, 6 runs (120 atoms): 1,180 to 2,224 s each on 4 vCPUs (AMD EPYC, Intel Xeon).", "r²SCAN relaxation of the glass in our DFT code, 6 runs (120 atoms): 95 to 246 s each on 16 vCPUs (AMD EPYC, Intel Xeon).", "levels of the glass in our DFT code, once with HSE06 and twice with dielectric-dependent PBE0, 6 runs (120 atoms): 286 to 622 s each on 16 vCPUs (AMD EPYC).", "melt and quench of the insulator on the channel with PET-MAD, 10 runs (233 atoms): 927 to 1,444 s each on 16 vCPUs (AMD EPYC).", "r²SCAN relaxation of the stack in our DFT code, 10 runs (233 atoms): 106 to 284 s each on 16 vCPUs (AMD EPYC, Intel Xeon)."]}